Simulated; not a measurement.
{"formula": "MnPd4Au7", "space_group": "P-1", "property": "altermagnetism and spin splitting", "method": {"name": "r²SCAN", "program": "dft", "known_error": "Its classing of a given order agreed with a second analysis for all 137 antiferromagnets in our tests, so it is as sure as the calculated order and structure."}, "notes": ["The values leave out spin–orbit coupling.", "The remaining notes are on the crystal's structure and ground state.", "r²SCAN can give a metal moments that are too large, or that the real one lacks, and can choose the wrong order."], "values": {"is_altermagnet": false, "largest_spin_moment_within_a_sphere_μB": 4.32}, "structure": {"cell": {"a": 4.956, "b": 5.724, "c": 7.504, "alpha": 101.15, "beta": 109.03, "gamma": 90.12}, "sites": [["Mn", "1a", 0, 0, 0], ["Pd", "2i", -0.0003, 0.6726, 0.6729], ["Pd", "2i", 0.4946, 0.0804, 0.3294], ["Au", "1c", 0, 0.5, 0], ["Au", "2i", 0.0041, 0.8358, 0.3349], ["Au", "2i", 0.4926, 0.4166, 0.6616], ["Au", "2i", 0.4979, 0.7545, 0.9977]], "relaxed_in": "r²SCAN", "starting_structure": "a calculated one from the Alexandria database"}, "ground_state": {"method": "r²SCAN", "program": "dft", "energy_above_hull_meV_per_atom": 21, "magnetic_order": "antiferromagnetic"}, "notes_on_the_results": {"notes": ["In the calculated order, spins are parallel out to 4.96 Å, and opposed in all of the Mn–Mn pairs at 5.72 Å and in all at 7.50 Å. The real crystal's pattern can be another.", "It isn't an altermagnet, since a translation takes one spin's atoms to the other's, which makes the two spins' bands the same at every k-point. None of the orders that were searched is one."]}}